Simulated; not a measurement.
{"step": "SiH2Cl2* → SiH2Cl* + Cl*", "covered_by": "Si*, 20 in the cell, or 12.6 a nm²", "face": "MnP-type RhSi(011)", "about": "Part of a network of reactions for the thermal atomic layer deposition of RhSi on itself. The slab was cut from the crystal at rev-vdW-DF2's lattice (a = 5.570, b = 3.107, c = 6.393 Å), and is 7.0 Å thick, with its lowest 50% of atoms held and Si outermost. In rev-vdW-DF2 it had the lowest surface energy of 38 endings of 9 low-index faces that aren't polar, each in its smallest cell, at chemical potentials midway between those of the film's equilibria with its two neighbouring solids. In rev-vdW-DF2's tests of this slab with Cl, CO and an adatom, a finer k-mesh than the energies' moved an energy of adsorption by up to 0.02 eV (1.2%), and more held layers by 0.05 eV (3.8%), where the percentages are of those energies' mean size. The film is taken to be this form of the crystal, though it may grow in another, or be amorphous.", "method": "Plane-wave PAW DFT in our DFT code. rev-vdW-DF2 made the structures and vibrations, from starts that learned potentials proposed, and r²SCAN+rVV10, optB88-vdW and RPBE are single points on those structures. optB88-vdW is close kin to rev-vdW-DF2, so their agreement shows little. RPBE has no dispersion, so it binds large fragments too weakly, to the slab and to each other. A star marks what is adsorbed. Energies are electronic, with no zero-point energy unless they say so. PET-MAD ran with D3 dispersion. The slab is Rh48Si48, with its lowest 48 atoms held, in a cell of 1.58 nm² by 27.5 Å, with a dipole correction. Its k-mesh is 2×2 shifted for structures and 2×2 shifted for energies, which are extrapolated from a Gaussian smearing of 0.2 eV. Each energy had a search for lower electronic states. rev-vdW-DF2's also tested for a magnet, and the other methods have spin only where it found one. In a bond or a structure the slab's atoms are marked (s) and the layer's (l), and z is from the slab's highest atom under the layer alone. Atoms count as bonded within 1.22 times the sum of their covalent radii plus 0.1 Å, and hollows of different stacking aren't told apart. Wavenumbers are with the slab held still, so by the reduced mass the stretch of a bond to one of its atoms is too low, by up to about half where that atom is much the lighter. The layer is held still too, so the stretch of a heavy atom's bond to one of its light atoms can be several times too low. The layer serves as the surface. Its atoms stay near their places in the lowest arrangement found in which all touch the slab, and none of the slab's moves by over about 1.8 Å. Each energy is taken against that layer alone. Whatever the equation names is added to the whole layer. Whether such a layer would form, or last at a process's temperature, isn't tested here. Each reactant and product is at its lowest found, in a cell of its own with the whole layer. But SiH2Cl2* was sought by landing the free molecule, so a lower form may lie behind a barrier. A path may pass through such a form, and the values still count from the given one.", "the_layer_alone_in_rev-vdW-DF2": {"copies_by_their_bonds": {"Si to 2 Rh and 1 Si": 8, "Si to 1 Rh and 1 Si": 7, "Si to 1 Si": 3, "Si to 2 Rh": 1, "Si to 1 Rh and 2 Si": 1}, "contacts_of_bonding_length_between_copies": {"Si–Si": 27}}, "search": "The learned potential PET-MAD began 18 scans and 40 guesses with the bonds half made, and refined the lowest. DFT tried 3 of its lowest paths, and a lower one may exist. Moves between sites are taken to be faster than the step.", "known_errors": ["Against 15 barriers of small molecules on Ru, Rh, Ir and NiAl, derived from measurements (three are those of functionals that match molecular beams, one of them RPBE), the mean absolute error was 0.41 eV (46% of the mean size) in rev-vdW-DF2, 0.50 (55%) in r²SCAN+rVV10, 0.35 (39%) in optB88-vdW and 0.16 (18%) in RPBE. On average rev-vdW-DF2 put the 7 from the gas 0.56 eV (77%) too low, the 5 splittings on the surface 0.29 eV (31%) too low and the 3 recombinations 0.28 eV (22%) too high. In rev-vdW-DF2, 29 differences between them of over 0.2 eV (0.87 on average) were 58% off, and 86% had the right sign. So rev-vdW-DF2 missed our pass mark (0.2 eV and 25%, with differences under 50% off and 85% right in sign). RPBE met it. Trends between faces are barely tested. No measured case had a halogen, a precursor or a large ligand, or was on Mo or a silicide.", "That check is of clean faces. Among spectators only two values were checked, water's binding among O on Ru and CO's barrier to burning among O on Rh (with 0.44 of a layer, against the measured 0.5), and the mean absolute error was 0.18 eV (20% of the mean size) in rev-vdW-DF2, 0.33 (37%) in r²SCAN+rVV10, 0.18 (21%) in optB88-vdW and 0.27 (30%) in RPBE. These are too few for a pass.", "A lower arrangement may exist. A fragment that is no step's reactant has seldom had such a start.", "Of 161 random states and tops on covered faces, a search twice as long from another seed found one lower by over 0.1 eV for 29 (18%), by 1.12 eV at most, and only a higher one for 25. It found one for 1 of the 2 that had none.", "In 14 random cases with no spin in the narrower cells, VASP's r²SCAN+rVV10 gave the saddles' heights over their two ends within 0.008 eV of this program's on average (1.0% of their mean size), and 0.04 eV at worst."], "outcome": "The top is a saddle that was converged on DFT's forces, with a negative curvature along its mode. DFT relaxations from its two sides gave the structures before and after it. Those could stop at 0.05 eV/Å, so either may be a shelf and no true minimum.", "top_above_the_reactants_eV": {"covered": {"rev-vdW-DF2": 0.55, "r²SCAN+rVV10": 0.62, "optB88-vdW": 0.55, "RPBE": 0.78, "range": "0.23 eV, 37% of their mean size (0.07 eV without RPBE)"}}, "top_above_the_free_molecule_eV": {"covered": {"rev-vdW-DF2": 0.13, "r²SCAN+rVV10": 0.2, "optB88-vdW": 0.04, "RPBE": 0.99, "range": "0.95 eV, 279% of their mean size (0.16 eV without RPBE)", "signs": "agree"}}, "top_above_the_products_eV": {"covered": {"rev-vdW-DF2": 1.32, "r²SCAN+rVV10": 1.45, "optB88-vdW": 1.39, "RPBE": 1.53, "range": "0.21 eV, 15% of their mean size (0.13 eV without RPBE)"}}, "reaction_energy_eV": {"covered": {"rev-vdW-DF2": -0.77, "r²SCAN+rVV10": -0.83, "optB88-vdW": -0.84, "RPBE": -0.76, "range": "0.08 eV, 10% of their mean size (0.07 eV without RPBE)", "signs": "agree"}, "clean": {"rev-vdW-DF2": -1.46, "r²SCAN+rVV10": -1.58, "optB88-vdW": -1.33, "RPBE": -1.24}}, "rates": {"about": "By transition-state theory, at kT/h over the highest in free energy of the top and the two sides, with no tunnelling, diffusion or count of equivalent paths. Where two fragments meet, a constant is per site, and is to be multiplied by both coverages. The adsorbate's atoms vibrate harmonically on a rigid slab, with imaginary modes and those under 50 cm⁻¹ raised to that, which understates the entropy of what is loosely bound. They leave out the layer's own vibrations and the entropy of its arrangements.", "°C": [200, 300, 400], "forward": {"rev-vdW-DF2_zero_point_change_to_the_top_eV": -0.03, "rev-vdW-DF2_prefactor_over_the_top_at_300_°C_per_s": "9.7e+11", "log10_rate_constant_per_s": {"rev-vdW-DF2": [6.3, 7.3, 8.1], "r²SCAN+rVV10": [5.6, 6.7, 7.5], "optB88-vdW": [6.4, 7.4, 8.1], "RPBE": [4.0, 5.4, 6.4], "range": [2.4, 2.0, 1.7], "range_without_RPBE": [0.8, 0.7, 0.6]}}, "backward": {"rev-vdW-DF2_zero_point_change_to_the_top_eV": 0.0, "rev-vdW-DF2_prefactor_over_the_top_at_300_°C_per_s": "2.1e+12", "log10_rate_constant_per_s": {"rev-vdW-DF2": [-1.7, 0.7, 2.4], "r²SCAN+rVV10": [-3.1, -0.4, 1.5], "optB88-vdW": [-2.5, 0.1, 1.9], "RPBE": [-4.0, -1.1, 0.9], "range": [2.3, 1.8, 1.5], "range_without_RPBE": [1.4, 1.1, 0.9]}}, "from_the_gas": {"about": "Of an ideal gas that is trapped at every collision, and then either leaves or takes this step, on 15 sites a nm².", "collisions_per_site_and_s_at_10_Pa": [8000.0, 7300.0, 6700.0], "log10_chance_per_collision": {"rev-vdW-DF2": [-5.4, -5.0, -4.7], "r²SCAN+rVV10": [-6.2, -5.6, -5.2], "optB88-vdW": [-4.4, -4.2, -4.0], "RPBE": [-14.6, -12.5, -11.1], "range": [10.2, 8.3, 7.1], "range_without_RPBE": [1.8, 1.4, 1.2]}}}, "in_rev-vdW-DF2": {"apart": {"SiH2Cl2*": "no bond to the slab", "Cl*": "Cl to 1 Si", "SiH2Cl*": "Si to 1 Si"}, "along_the_path": {"before": {"eV_against_the_top_on_the_structures_mesh": -0.52, "parting_Cl1–Si2_Å": 2.06, "bonded": "no bond to the slab"}, "top": {"eV_against_the_top_on_the_structures_mesh": 0.0, "parting_Cl1–Si2_Å": 2.2, "bonded": "Si to 1 Si"}, "after": {"eV_against_the_top_on_the_structures_mesh": -0.62, "parting_Cl1–Si2_Å": 3.17, "bonded": "Cl to 1 Si; Si to 1 Si"}}, "at_the_top": {"bonds_to_the_slab_Å": {"Si2–Si(l)": [2.58]}, "own_bonds_Å": {"Cl1–Si2": 2.2, "Si2–H3": 1.5, "Si2–H4": 1.49, "Si2–Cl5": 2.2}, "bader_charge_e": -0.37, "bader_charges_e": {"Cl1": -0.74, "Si2": 2.37, "H3": -0.63, "H4": -0.63, "Cl5": -0.74}, "work_function_eV": {"the_layer_alone": 4.66, "with_it": 5.07}, "wavenumbers_cm-1": "99i 42 46 48 99 110 172 321 385 493 673 911 928 2102 2137", "structure_Å": "Cl1 0.00 0.00 3.80; Si2 2.16 0.19 4.21; H3 2.68 -1.14 4.63; H4 1.86 0.97 5.45; Cl5 3.84 1.52 3.74; Si(l) 2.36 -0.59 1.77"}}, "notes": ["SiH2Cl2* is taken as it lands from the gas, with no full bond from its Si to the slab. A form with one may be much lower, and may be the one in which it lands on another face.", "The clean face's top is no saddle.", "Where a top lies below the reactants or the products, the barrier is only the rise to the higher of those.", "In RPBE the reactant lies above the free molecule at this structure, so barriers and rates from that state mean little there."], "doubts": ["Some of these results are doubtful; see the notes after them."], "notes_on_the_results": {"doubts": ["In rev-vdW-DF2 2 of 5 starts of SiH2Cl2* on the clean face didn't stay as they were. The lowest of those became SiHCl* + Cl* + H*, 1.36 eV below the given state, which may be short-lived.", "Cl* moves an atom of the slab or the layer by 0.78 Å, so it doesn't simply lie on the face as that was cut.", "In rev-vdW-DF2 1 of 5 starts of SiH2Cl* on the clean face didn't stay as they were. The lowest of those became SiH2* + Cl*, 0.11 eV below the given state, which may be short-lived."]}, "run_times": ["a search for a fragment's layers with the learned potential PET-MAD (132 atoms): 6,828 s on 16 vCPUs (AMD EPYC).", "anneals by molecular dynamics, and relaxations with a learned potential, and not DFT (116 atoms): 104 s on one shared H100.", "relaxations with a learned potential, and not DFT (116 atoms): 1 s on one shared H100.", "rev-vdW-DF2 relaxation of a slab in our DFT code, 4 runs (116 atoms): 104 to 206 s each on 16 vCPUs (AMD EPYC).", "rev-vdW-DF2 single point on a slab in our DFT code, with a search for lower electronic states, 4 runs (116 to 121 atoms): 54 to 609 s each on 16 vCPUs (AMD EPYC, Intel Xeon).", "a search for a fragment's poses with the learned potential PET-MAD (121 atoms): 593 s on 16 vCPUs (AMD EPYC).", "a search for a step's saddles with the learned potential PET-MAD (121 atoms): 1,393 s on 16 vCPUs (AMD EPYC).", "rev-vdW-DF2 search for a saddle and its ends in our DFT code, with the learned potential PET-MAD choosing the steps (121 atoms): 1,295 s on 16 vCPUs (AMD EPYC).", "r²SCAN+rVV10 single point on a slab in our DFT code, with a search for lower electronic states, 2 runs (116 to 121 atoms): 153 to 597 s each on 16 vCPUs (AMD EPYC, Intel Xeon).", "optB88-vdW single point on a slab in our DFT code, with a search for lower electronic states, 2 runs (116 to 121 atoms): 34 to 109 s each on 16 vCPUs (AMD EPYC, Intel Xeon).", "RPBE single point on a slab in our DFT code, with a search for lower electronic states, 2 runs (116 to 121 atoms): 33 to 56 s each on 16 vCPUs (AMD EPYC, Intel Xeon).", "rev-vdW-DF2 force constants of an adsorbate by finite differences in our DFT code (121 atoms): 1,356 s on 16 vCPUs (Intel Xeon)."]}